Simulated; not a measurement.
{"material": "amorphous SiO₂/largely crystalline HfO₂ with an oxide layer of 75% Ge and 25% Gd", "family": "dipole layers between amorphous silica and largely crystalline hafnia", "design": {"dopant": "Gd", "codopant": "Ge", "share": 75}, "added_cations_1e14_per_cm2": {"Gd": 1.81, "Ge": 5.44}, "method": "Learned potentials made this structure. NEP89 quenched the two films, and PET-MAD relaxed them, and then, with every mass set to 25 u, melted the middle of the stack at 5000 K, held it at 3200 K for 4.5 ps, cooled it to 1400 K in 9 ps and then to 100 K, and relaxed it. r²SCAN in VASP at 420 eV (PAW, Γ point, dipole correction) then relaxed it for up to 12 steps, towards 0.12 eV/Å. Atoms tagged 0 stayed where the potentials put them, and those tagged 2 moved as one body. A threshold shift is the vacuum step of a blank, which is the same stack with a layer of HfO₂, less this stack's. The learned potential is poor for open 4f shells, so it melted Y in place of Gd, and only the DFT relaxation tells the two apart. There Gd is trivalent, with its 4f electrons held in the core, so their levels are left out of the gap. Our DFT code has no PAW file of Eu, Gd or Yb with 4f in the core, so VASP calculated these cells. The undoped ones are our DFT code's.", "check_against_measurements": "This method missed its check: for six elements, differences between mean shifts were 0.32 V off, where 0.25 was allowed and predicting no change gives 0.44. That supports a large change's direction, and not its size. The other quantities are unchecked. Measured with Gd alone, in other stacks: about −0.35 V from a cap of unknown dose, though +0.11 V without the gate's silicon overlayer (Caraveo-Frescas et al., Applied Physics Letters, 2012). No measured shift was compared for Ge.", "limits": "There is no silicon channel, gate metal or fixed charge, and the layer was put at the interface by hand. The potentials have no explicit long-range electrostatics. PET-MAD's energies favour large dipoles more than r²SCAN's do, so it probably exaggerates differences between layers. The slab's free faces can set its gap. The melt's height is fixed by an assumed volume for each oxide, which the added thickness mostly repeats.", "note": "This is one small glass. Its step scatters from glass to glass by 0.6 to 1.2 V, depending on the layer, so only the mean of many is a prediction. A state's shares are of its weight inside VASP's PAW spheres, and another division would give other shares.", "zero_of_the_shifts": "The blank only adds HfO₂ to HfO₂, which should shift nothing, yet its vacuum step lies 0.26 ± 0.05 V from that of the stack with no layer, for an unknown cause. So the zero of these shifts is unsure by about that much, and those from the blank were mostly more negative than the measured ones. This layer's mean shift is negative from the blank and positive from the stack with no layer, so the calculation doesn't show which way it moves a threshold.", "threshold_shift_of_all_cells_V": {"mean": -0.176, "standard_error": 0.08, "cells": 125, "mean_from_the_stack_with_no_layer": 0.092}, "r2SCAN": {"vacuum_step_hafnia_less_silica_eV": 0.517, "slab_gap_eV": 3.434, "highest_filled_state_shares": {"O": 0.93, "Si": 0.0, "Hf": 0.07, "Ge": 0.0, "Gd": 0.0}, "lowest_empty_state_shares": {"O": 0.54, "Si": 0.22, "Hf": 0.04, "Ge": 0.2, "Gd": 0.01}, "threshold_shift_V": -2.207, "largest_force_left_eV_per_angstrom": 0.086, "dopants": {"Gd": {"effective_coordination_number": 5.38, "oxygen_bond_angstrom": 2.257, "share_of_its_oxygens_on_Si": 0.27, "share_of_its_oxygens_on_Hf": 0.91}, "Ge": {"effective_coordination_number": 4.11, "oxygen_bond_angstrom": 1.767, "share_of_its_oxygens_on_Si": 0.29, "share_of_its_oxygens_on_Hf": 0.67}}, "Si_O_Si_bridges": 42, "oxygens_on_one_Si": 11, "O_O_bonds": 0}, "structure_from_the_learned_potentials": {"cell_angstrom": [10.5, 10.5, 29.0], "elements": "O O O O O O O O O Si O O Si Si O Si Si Si O O O O O O O Si O O O O O Si O O O O O O O O O O Si Si Si O Si O O O Si O O O Si Si O O Si Si Si O Si O Si Si O O Si O Si Si O Hf O O O O O O O Hf Hf O O O Hf Hf O Hf O O O Hf Hf O Hf O O O Hf O O O O O O Hf O O O O Hf O O Hf O Hf Hf O O O O Hf O Hf O O O O O Hf O Hf Hf O Hf Hf O Hf O Hf O O O O O Ge Ge Ge O O O Gd O O O Ge O Ge O O Ge O O O Gd", "tags": "10010001001010111010110111011000110111100011001000000010111011111011000022212112122111212112221111111212121121222111112212211211122222122122212211111111111111111111111", "positions_angstrom": [[2.51, 2.318, 10.374], [7.977, 2.748, 6.863], [0.426, 9.484, 7.446], [1.297, 8.01, 11.061], [2.584, 2.646, 5.736], [4.185, 0.449, 6.197], [9.515, 9.741, 5.259], [1.798, 5.718, 9.973], [2.039, 4.202, 7.762], [7.746, 1.691, 8.059], [2.482, 0.672, 12.967], [6.371, 1.012, 7.602], [2.426, 0.97, 9.485], [0.568, 9.525, 5.819], [6.827, 8.592, 16.172], [5.332, 5.174, 9.67], [1.827, 6.521, 11.39], [9.56, 9.828, 8.233], [6.384, 10.396, 10.144], [1.297, 8.131, 5.322], [8.386, 6.156, 10.176], [3.894, 0.38, 9.671], [8.597, 4.931, 5.622], [7.752, 8.458, 11.406], [7.525, 2.183, 9.598], [5.078, 1.114, 16.152], [0.085, 3.268, 6.234], [7.681, 6.295, 12.79], [5.871, 6.534, 10.856], [8.351, 9.051, 7.478], [9.152, 0.88, 8.063], [5.559, 10.349, 6.855], [5.083, 10.357, 15.006], [0.925, 5.727, 12.455], [2.138, 6.81, 7.497], [1.332, 0.016, 10.23], [9.73, 9.215, 9.709], [5.953, 1.939, 11.765], [3.794, 3.106, 12.837], [9.245, 4.48, 8.206], [2.243, 1.184, 7.888], [7.773, 6.522, 7.573], [7.525, 6.886, 11.327], [4.722, 7.585, 11.856], [9.147, 3.828, 6.697], [1.614, 5.299, 5.439], [5.243, 3.326, 12.163], [8.038, 7.598, 5.236], [1.598, 0.23, 5.486], [6.657, 4.666, 8.832], [1.607, 3.85, 6.244], [4.051, 5.562, 8.756], [10.165, 6.702, 6.602], [6.602, 9.758, 5.715], [7.018, 1.22, 10.802], [1.216, 6.734, 6.162], [5.871, 2.4, 15.661], [5.38, 8.106, 13.238], [5.01, 9.767, 9.628], [2.69, 1.112, 6.319], [7.761, 4.782, 13.415], [3.386, 6.682, 11.954], [8.442, 9.662, 12.305], [4.515, 8.642, 10.674], [0.403, 9.33, 10.838], [8.066, 5.465, 8.753], [4.943, 4.109, 10.769], [8.233, 0.64, 11.673], [8.619, 6.443, 6.2], [5.19, 9.317, 8.087], [2.451, 5.576, 8.51], [8.099, 9.102, 5.866], [5.613, 3.898, 21.947], [4.143, 7.399, 23.334], [2.848, 2.152, 23.709], [9.22, 5.699, 19.822], [5.29, 9.148, 23.76], [6.48, 5.479, 20.145], [4.037, 5.809, 19.669], [8.143, 3.9, 21.757], [8.967, 4.092, 12.581], [6.73, 5.648, 22.237], [1.479, 2.152, 22.234], [0.331, 3.751, 17.82], [3.81, 2.041, 19.783], [1.367, 9.087, 20.18], [1.48, 9.15, 22.232], [2.296, 0.221, 14.897], [0.041, 2.148, 23.761], [4.962, 0.408, 19.648], [8.157, 0.374, 18.518], [2.849, 9.153, 23.706], [2.847, 5.655, 23.708], [4.143, 0.399, 23.337], [10.455, 3.966, 19.708], [5.685, 0.795, 17.669], [2.949, 5.915, 17.74], [9.45, 9.553, 16.516], [8.703, 2.05, 16.58], [6.359, 1.993, 20.088], [4.649, 3.866, 19.74], [2.893, 7.4, 21.749], [1.466, 7.895, 18.137], [5.288, 5.648, 23.759], [5.844, 3.667, 18.166], [8.098, 5.652, 23.713], [4.107, 9.094, 20.249], [7.412, 2.277, 18.225], [0.363, 3.901, 21.947], [1.729, 8.92, 15.294], [0.364, 7.401, 21.946], [0.042, 9.15, 23.76], [9.394, 7.4, 23.339], [3.174, 0.004, 18.384], [1.172, 5.944, 16.689], [9.923, 4.881, 16.225], [1.165, 5.676, 20.078], [9.742, 0.617, 19.869], [4.142, 3.898, 23.337], [8.143, 0.4, 21.755], [0.31, 0.698, 18.149], [8.1, 2.152, 23.714], [8.145, 7.399, 21.755], [0.321, 7.856, 16.286], [8.088, 4.581, 17.585], [6.731, 2.151, 22.239], [3.932, 7.807, 18.155], [7.932, 4.747, 14.991], [6.522, 9.196, 19.83], [2.893, 0.401, 21.751], [5.615, 0.401, 21.947], [9.396, 0.399, 23.338], [0.364, 0.4, 21.943], [1.478, 5.652, 22.233], [5.248, 7.443, 19.69], [5.29, 2.149, 23.764], [6.731, 9.15, 22.237], [7.957, 8.887, 18.011], [5.617, 7.399, 21.946], [9.393, 3.9, 23.341], [8.099, 9.153, 23.712], [0.043, 7.446, 19.627], [2.891, 3.901, 21.753], [0.04, 5.651, 23.762], [0.695, 1.113, 15.517], [4.261, 5.663, 16.369], [0.291, 3.977, 14.738], [7.739, 5.698, 18.903], [6.288, 9.091, 14.628], [2.439, 2.198, 12.136], [8.933, 2.536, 19.562], [3.445, 1.363, 16.154], [9.753, 6.645, 15.251], [2.195, 2.017, 18.177], [0.86, 2.863, 12.295], [7.728, 9.617, 13.746], [3.105, 3.981, 18.315], [9.871, 0.774, 16.632], [9.329, 9.089, 19.734], [2.737, 8.946, 19.0], [6.245, 4.177, 13.114], [10.068, 9.501, 12.239], [0.167, 4.239, 13.054], [9.398, 7.354, 17.879], [0.941, 2.174, 20.152], [6.828, 7.101, 18.321], [5.993, 4.485, 16.135]]}, "structure_after_r2SCAN": {"cell_angstrom": [10.5, 10.5, 29.0], "elements": "O O O O O O O O O Si O O Si Si O Si Si Si O O O O O O O Si O O O O O Si O O O O O O O O O O Si Si Si O Si O O O Si O O O Si Si O O Si Si Si O Si O Si Si O O Si O Si Si O Hf O O O O O O O Hf Hf O O O Hf Hf O Hf O O O Hf Hf O Hf O O O Hf O O O O O O Hf O O O O Hf O O Hf O Hf Hf O O O O Hf O Hf O O O O O Hf O Hf Hf O Hf Hf O Hf O Hf O O O O O Ge Ge Ge O O O Gd O O O Ge O Ge O O Ge O O O Gd", "tags": "10010001001010111010110111011000110111100011001000000010111011111011000022212112122111212112221111111212121121222111112212211211122222122122212211111111111111111111111", "positions_angstrom": [[2.499, 2.329, 10.297], [7.977, 2.748, 6.863], [0.426, 9.484, 7.446], [1.286, 8.015, 11.028], [2.584, 2.646, 5.736], [4.185, 0.449, 6.197], [9.515, 9.741, 5.259], [1.719, 5.71, 9.924], [2.039, 4.202, 7.762], [7.746, 1.691, 8.059], [2.306, 0.633, 12.75], [6.371, 1.012, 7.602], [2.38, 0.956, 9.48], [0.568, 9.525, 5.819], [6.605, 8.354, 15.951], [5.32, 5.132, 9.658], [1.738, 6.492, 11.35], [9.56, 9.828, 8.233], [6.306, 10.393, 10.169], [1.297, 8.131, 5.322], [8.378, 6.161, 10.166], [3.814, 0.305, 9.686], [8.597, 4.931, 5.622], [7.709, 8.451, 11.325], [7.49, 2.172, 9.591], [4.797, 0.921, 15.811], [0.085, 3.268, 6.234], [7.583, 6.309, 12.764], [5.837, 6.461, 10.792], [8.351, 9.051, 7.478], [9.152, 0.88, 8.063], [5.559, 10.349, 6.855], [4.863, 10.148, 14.712], [0.801, 5.73, 12.396], [2.138, 6.81, 7.497], [1.237, 0.033, 10.178], [9.701, 9.178, 9.69], [5.92, 1.926, 11.773], [3.683, 3.081, 12.767], [9.245, 4.48, 8.206], [2.243, 1.184, 7.888], [7.773, 6.522, 7.573], [7.486, 6.884, 11.297], [4.646, 7.461, 11.74], [9.147, 3.828, 6.697], [1.614, 5.299, 5.439], [5.141, 3.288, 12.121], [8.038, 7.598, 5.236], [1.598, 0.23, 5.486], [6.657, 4.666, 8.832], [1.607, 3.85, 6.244], [4.051, 5.562, 8.756], [10.165, 6.702, 6.602], [6.602, 9.758, 5.715], [6.975, 1.214, 10.802], [1.216, 6.734, 6.162], [5.52, 2.209, 15.226], [5.327, 7.95, 13.093], [4.961, 9.734, 9.628], [2.69, 1.112, 6.319], [7.652, 4.768, 13.313], [3.315, 6.574, 11.853], [8.388, 9.645, 12.258], [4.469, 8.532, 10.571], [0.368, 9.321, 10.824], [8.066, 5.465, 8.753], [4.893, 4.023, 10.688], [8.219, 0.623, 11.619], [8.619, 6.443, 6.2], [5.19, 9.317, 8.087], [2.451, 5.576, 8.51], [8.099, 9.102, 5.866], [5.351, 3.568, 21.553], [3.881, 7.068, 22.94], [2.586, 1.822, 23.315], [8.977, 5.397, 19.516], [5.028, 8.818, 23.366], [6.214, 5.147, 19.784], [3.795, 5.511, 19.308], [7.88, 3.57, 21.363], [8.826, 4.113, 12.41], [6.468, 5.318, 21.844], [1.217, 1.821, 21.84], [0.078, 3.43, 17.524], [3.558, 1.743, 19.432], [1.123, 8.765, 19.8], [1.218, 8.82, 21.838], [2.028, -0.037, 14.601], [-0.221, 1.818, 23.367], [4.691, 0.116, 19.298], [7.91, 0.028, 18.171], [2.586, 8.823, 23.313], [2.584, 5.324, 23.314], [3.881, 0.068, 22.943], [10.138, 3.618, 19.402], [5.425, 0.596, 17.306], [2.709, 5.633, 17.412], [9.236, 9.176, 16.188], [8.368, 1.662, 16.218], [6.106, 1.661, 19.721], [4.388, 3.565, 19.379], [2.631, 7.07, 21.356], [1.256, 7.598, 17.76], [5.026, 5.318, 23.366], [5.601, 3.357, 17.82], [7.835, 5.321, 23.32], [3.888, 8.782, 19.896], [7.166, 1.954, 17.898], [0.101, 3.571, 21.554], [1.527, 8.631, 14.926], [0.102, 7.07, 21.553], [-0.221, 8.82, 23.366], [9.132, 7.07, 22.946], [2.956, -0.298, 18.022], [0.931, 5.648, 16.412], [9.701, 4.638, 16.026], [0.914, 5.333, 19.692], [9.496, 0.264, 19.513], [3.88, 3.567, 22.944], [7.881, 0.07, 21.361], [0.032, 0.373, 17.791], [7.837, 1.822, 23.321], [7.882, 7.069, 21.362], [0.127, 7.559, 15.913], [7.903, 4.163, 17.364], [6.468, 1.82, 21.846], [3.716, 7.501, 17.802], [7.794, 4.587, 14.875], [6.292, 8.848, 19.429], [2.631, 0.07, 21.357], [5.353, 0.07, 21.554], [9.134, 0.068, 22.944], [0.102, 0.07, 21.55], [1.216, 5.321, 21.84], [5.014, 7.13, 19.323], [5.028, 1.819, 23.37], [6.469, 8.819, 21.843], [7.747, 8.539, 17.728], [5.355, 7.069, 21.552], [9.131, 3.569, 22.947], [7.837, 8.822, 23.318], [-0.156, 7.088, 19.242], [2.628, 3.57, 21.359], [-0.222, 5.32, 23.368], [0.398, 0.778, 15.161], [3.944, 5.426, 15.971], [0.103, 3.684, 14.571], [7.504, 5.361, 18.587], [6.136, 8.952, 14.436], [2.305, 2.225, 12.054], [8.685, 2.161, 19.231], [3.156, 1.109, 15.821], [9.68, 6.324, 14.8], [1.923, 1.745, 17.825], [0.753, 2.958, 12.047], [7.596, 9.584, 13.649], [2.902, 3.699, 17.929], [9.575, 0.421, 16.288], [9.113, 8.717, 19.348], [2.519, 8.64, 18.644], [6.105, 4.229, 13.018], [10.018, 9.468, 12.217], [0.016, 4.231, 12.954], [9.202, 6.939, 17.485], [0.669, 1.848, 19.792], [6.605, 6.743, 17.952], [5.709, 4.27, 15.829]]}, "run_times": ["melt and quench of 2 cells with the learned potential PET-MAD, 64 runs (167 atoms): 2,115 to 6,260 s each on 4 vCPUs (AMD EPYC, Intel Xeon).", "r²SCAN relaxation in VASP, 127 runs (167 atoms): 898 to 16,058 s each on 16 vCPUs (AMD EPYC, Intel Xeon).", "HSE06 single point in VASP, 4 runs (167 atoms): 1,691 to 2,529 s each on 16 vCPUs (AMD EPYC).", "r²SCAN relaxation in VASP, with no result as it passed its time limit: 24,004 s on 16 vCPUs (AMD EPYC)."]}